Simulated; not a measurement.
{"formula": "Ba2InNbO6", "space_group": "Fm-3m", "property": "vacancy", "of": {"defect": "Nb vacancy", "charge": 0}, "method": {"name": "r²SCAN supercell, relaxed in a fixed cell", "program": "our DFT code", "known_error": "In 25 pure metals the vacancy's energy was 0.3 eV from the measured one on average and up to 1.1 eV off, and five vacancies other than O's in compounds with a gap were 0.2 to 1.1 eV too low; no alloy or metallic compound was checked, and of magnetic compounds only two oxides, whose O vacancies were 0.3 and 0.9 eV too high."}, "notes": ["It is in a supercell of 60 atoms that repeats every 10.2 Å.", "In the compound the chemical potential of Nb is at most its element's, and wherever it is lower, the vacancy costs less by as much.", "Only the neutral defect was calculated, though in a crystal with a gap a charged one may cost less.", "The remaining notes are on the crystal's structure and ground state.", "In a wide-gap oxide of Ti, V, Nb, Ta, Mo or W, the gap in r²SCAN is typically 0 to 15% below the measured edge of absorption, by our tests."], "caution": "Some of these results are doubtful; see the notes after them.", "structure": {"cell": {"a": 8.307}, "sites": [["Ba", "8c", 0.25, 0.25, 0.25], ["In", "4a", 0, 0, 0], ["Nb", "4b", 0.5, 0.5, 0.5], ["O", "24e", 0.2603, 0, 0]], "relaxed_in": "r²SCAN", "starting_structure": "a calculated one from the Materials Project"}, "values": {"formation_energy_with_its_atom_put_in_its_element_eV": 16.37, "the_same_with_no_atom_moved_eV": 19.3, "element_as": "bcc Nb (space group Im-3m)", "change_of_net_moment_muB": 1.0, "is_lower_by_another_search": true}, "ground_state": {"method": "r²SCAN", "program": "our DFT code", "energy_above_hull_meV_per_atom": 0, "magnetic_order": "none"}, "notes_on_the_results": {"notes": ["Relaxing moves the nearest atoms: 6 O by between 1.10 Å inwards and 0.21 Å outwards. That counts only the distance from the site, and the whole move is up to 1.58 Å. The distances that shorten by 0.4 Å or more, to under 3.6 Å, are 2 O–O from 2.82 to 1.36 Å, 1 Ba–O from 5.02 to 3.48 Å, 1 O–O from 2.82 to 2.24 Å and 1 O–O from 3.98 to 2.79 Å.", "The crystal's gap in r²SCAN is 4.04 eV, and the vacancy leaves 4.0 electrons in it, about 0.4 eV above the valence band, and 1.0 empty states in it, about 0.9 eV above the valence band, and 1.0 empty states in it, about 3.7 eV above the valence band. Further empty levels lie down to about 0.2 eV under the conduction band, and further filled levels lie up to about 0.2 eV above the valence band.", "Many real oxides, nitrides and halides trap a hole on one or two anions beside a cation's vacancy, and a functional without exact exchange tends to spread it. So such a vacancy's empty levels may lie much deeper in the gap, and nothing here shows that it is a shallow acceptor.", "One Ba lies 6.9 Å away, about as far as the supercell reaches, yet its bond to one O, which is 4.7 Å from the defect, goes from 2.94 to 3.08 Å. So the distortion may be that of the defect and its copies together, and a lone one's may differ. A learned potential (PET-OMat) gave DFT its first guess. It also pushed the atoms around this vacancy to look for other minima, and the lowest that it reached in that way led DFT to the form that counts. Such a search can miss a still lower one. Four further starting structures for DFT had a new bond or two between the vacancy's anions, or one anion moved into the empty site. Those gave no clearly lower form. Also relaxed: the same site from a starting structure with an anion in the empty site, 0.09 eV higher (its largest move is O's 1.59 Å, its shortest new contact is O–O at 1.36 Å and its highest filled level lies about 0.5 eV above the valence band); the same site from a starting structure with bonded anions, 0.70 eV higher (its largest move is O's 1.36 Å, its shortest new contact is O–O at 1.39 Å and its highest filled level lies about 1.0 eV above the valence band); the same site from a starting structure with bonded anions, 0.93 eV higher (its largest move is O's 1.17 Å, its shortest new contact is O–O at 1.40 Å and its highest filled level lies about 1.1 eV above the valence band); the same site from the undistorted crystal, 1.96 eV higher.", "Our separate study of its charges, by VASP in the same functional, gave the neutral vacancy 16.04 eV against its element. So a lower form may have been missed here, though that study's supercell and single k-point may account for a few tenths of an eV."]}, "run_times": {"this_property": ["The learned potential PET-OMat, relaxations of a supercell with a vacancy (59 atoms, 1 defect position): 40 s on 16 vCPUs (Intel Xeon).", "Our DFT code, r²SCAN relaxation in a fixed cell, 13 runs (8 k-points): from 21 s (59 atoms, 7 steps) to 85 s (59 atoms, spin-polarised, 10 steps) on 16 vCPUs (AMD EPYC), summing to 9.7 min.", "Our DFT code, r²SCAN single point, 16 runs (59 atoms, spin-polarised): from 17 s to 64 s (both of those: 8 k-points) on 16 vCPUs (AMD EPYC), summing to 8.9 min.", "Our DFT code, r²SCAN single point, 2 runs (10 atoms): 4 s (48 k-points) and 8 s (162 k-points) on 4 vCPUs (AMD EPYC).", "Together these used 5.2 vCPU-hours.", "Its runs, timed or not, include those on the perfect crystal, but not any shared ones behind its element's energy."]}}